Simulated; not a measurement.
{"formula": "TaN", "space_group": "Fm-3m", "property": "thermal expansion", "method": {"name": "harmonic phonons by finite displacements in r²SCAN", "program": "Our DFT code for the forces and phonopy 4.13 for the interpolation, with our own scripts for the force constants and sums", "known_error": "In our tests of r²SCAN, 11 of 136 crystals with a measured structure had an imaginary mode, and in 7 crystals whose lowest mode was at 20i to 73i cm⁻¹, VASP's lay within 9 cm⁻¹ of it."}, "notes": ["The electrons are smeared by 0.15 eV, which weakens any anomaly that comes from the Fermi surface.", "In a metal an imaginary mode can depend on the functional: in our test on a compound without moments, one of about 70i cm⁻¹ in r²SCAN was a real 75 in PBEsol.", "The k-points can move a metal's low modes far: in our tests a denser mesh raised one by half in one metal, and made a large imaginary one real in another.", "The values leave out spin–orbit coupling."], "values": {"mean_linear_expansion_at_300_K_1e-6_per_K": null}, "structure": {"cell": {"a": 4.396}, "sites": [["Ta", "4a", 0, 0, 0], ["N", "4b", 0.5, 0.5, 0.5]], "relaxed_in": "r²SCAN", "starting_structure": "a calculated one from the Materials Project"}, "ground_state": {"method": "r²SCAN", "program": "our DFT code", "energy_above_hull_meV_per_atom": 397, "magnetic_order": "none"}, "notes_on_the_results": {"notes": ["No expansion was calculated, since the quasi-harmonic approximation needs every phonon to be real.", "There are imaginary modes at 4 of the 8 wavevectors that were calculated. The lowest calculated mode is 313i cm⁻¹ at X. It has 67% of its kinetic energy on Ta and 33% on N, and moves the atoms mostly along the wavevector. N moves furthest. So the crystal, as calculated, would distort at 0 K.", "The remaining notes are on the crystal's structure and ground state.", "The crystal lies 397 meV per atom above another structure of this formula, a measured one (COD 2106407) in space group P-62m."]}, "run_times": {"this_property": ["Our DFT code, r²SCAN single point (2 atoms, 24×24×24 k-mesh): 8 s on 4 vCPUs (Intel Xeon).", "Our DFT code, r²SCAN single point, 11 runs: from 30 s (2 atoms, 24×24×24 k-mesh) to 93 s (8 atoms, 3,456 k-points) on 16 vCPUs, summing to 11 min.", "phonopy, phonon spectrum and thermal properties from given force constants (2 atoms): 2 s on 4 vCPUs (AMD EPYC).", "phonopy, phonon density of states from given force constants (2 atoms): 2 s on 4 vCPUs (AMD EPYC).", "Together these used 2.8 vCPU-hours."]}}